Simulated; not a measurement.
{"formula": "Ba3MgPt2O9", "space_group": "P-3m1", "property": "lattice thermal conductivity", "of": {"temperature_K": 600}, "method": {"name": "the phonons' Boltzmann equation with three-phonon, four-phonon and isotope scattering but none by electrons or spins, and wave-like tunnelling between branches, on forces from r²SCAN", "program": "The DFT code, phono3py 4.13 and FourPhonon 1.3, with our own scripts for the force constants", "known_error": "In our tests near 300 K, some in PBEsol, crystals that were too anharmonic for this method or had imaginary modes came out at 0.3 to 4 times the measured value."}, "notes": ["The crystal is taken as perfectly ordered, and any mixing of its elements on one kind of site, as in a solid solution, would usually lower the conductivity, and greatly if their masses differ widely.", "An element's sites are numbered in the order in which the structure lists them.", "The supercells' electrons are smeared by 0.2 eV, which weakens any anomaly that comes from the Fermi surface.", "Wavevectors q are in the reciprocal axes of the conventional cell.", "The values leave out spin–orbit coupling.", "The remaining notes are on the crystal's structure and ground state.", "Without a U, r²SCAN can turn an insulating oxide or halide with moments into a metal.", "r²SCAN can give a metal moments that are too large, or that the real one lacks, and can choose the wrong order."], "caution": "Some of these results are doubtful; see the notes after them.", "values": {"conductivity_W_per_m_K": null}, "structure": {"cell": {"a": 5.725, "c": 7.015}, "sites": [["Ba", "1a", 0, 0, 0], ["Ba", "2d", "1/3", "2/3", 0.334], ["Mg", "1b", 0, 0, 0.5], ["Pt", "2d", "1/3", "2/3", 0.83], ["O", "3e", 0.5, 0, 0], ["O", "6i", 0.1719, 0.8281, 0.6722]], "relaxed_in": "r²SCAN", "starting_structure": "a calculated one from the Alexandria database"}, "ground_state": {"method": "r²SCAN", "program": "dft", "energy_above_hull_meV_per_atom": 51, "magnetic_order": "ferromagnetic"}, "notes_on_the_results": {"notes": ["The conductivity isn't settled, since at 600 K the calculated widths of its phonons are on average 25.6% of their frequencies, counting none as over 100%, and we trust this perturbation theory only up to 8%. Without four-phonon scattering, whose calculated rates are unsure once they are so high, the mean width would be 7.5%. The fitted force constants give no imaginary phonon.", "The solution itself came to 0.78 W/(m K), as a mean over directions. That and the figures below may be far off, and count as no values. In our tests, crystals that were too anharmonic mostly came out at 0.4 to 0.9 times their measured conductivities, but CuI at 4 times. The force constants were fitted to the forces in 82 randomly displaced supercells, without the long-range forces of Born charges, which need a gap.", "By direction, the solution came to 0.87 W/(m K) in the plane of a and b, and 0.60 along c.", "The forces are those of the ferromagnetic state that was calculated, at 0 K. Heat that the spins carry is left out, and so is their scattering of phonons. That scattering would lower the lattice's part, above all where the spins are disordered. In r²SCAN the crystal has no gap, or one of under 0.1 eV. Heat that electrons carry, which is most of a good metal's, is left out, and so is their scattering of phonons. In our test, InAs, InSb and black phosphorus, whose calculated gaps are under 0.1 eV, came within 13% of their measured conductivities. Cu, TiC and θ-TaN came within 15% of the lattice's part in published calculations that have that scattering, but W was 4 times as high. Al was about 2 to 3.5 times as high as published even without it. TiN, HfN, TaC and NbC, which were checked for their high values, were 4 to 9 times as high as published lattice parts.", "The heat capacity is 2.97 MJ/(m³ K). In displacements as large as classical thermal motion's, the cubic forces are 25% of the harmonic ones. The strongest bonds set that figure, which says little of a loosely held atom. Over all the modes, most of which carry little heat, the phonons' widths are on average 25.6% of their frequencies, and would be 7.5% without four-phonon scattering. Four-phonon collisions make 34% of the scattering of those that carry the heat.", "Half of the heat is carried by phonons below 48 cm⁻¹, and nine tenths below 251, in a spectrum that reaches 710 and whose widest gap runs from 375 to 539. Half is carried by free paths of over 5.3 nm, in modes that hold 0.46% of the heat capacity. Half is carried by phonons that are faster than 2.8 km/s, and half by those that live longer than 2.1 ps. These medians follow whichever modes still carry the heat, so more scattering can raise them.", "By frequency, in steps of 50 cm⁻¹ from zero, the shares of the heat are 50, 28, 6, 3, 1, 2 and 3%, with 5% above 350. By branch, counted from the lowest at each wavevector, the first 6 carry 28, 28, 18, 2, 1 and 1%, and the other 39 together 21%.", "These are the 8 modes with the largest shares of the heat on this mesh of 567 wavevectors, each with its number of equivalent wavevectors, its frequency, speed and lifetime, and their joint share: branch 3 at q = (1/9, 0, 0), ×6, 41 cm⁻¹, 5.3 km/s, 4.9 ps, 13.9%; branch 2 at q = (1/9, 0, 0), ×6, 23 cm⁻¹, 3.1 km/s, 6.2 ps, 6.0%; branch 1 at q = (1/9, 0, 0), ×6, 22 cm⁻¹, 3.0 km/s, 6.2 ps, 5.4%; branch 1 at q = (0, 1/9, 1/7), ×6, 32 cm⁻¹, 3.1 km/s, 3.7 ps, 3.0%; branch 2 at q = (1/9, 1/9, 1/7), ×12, 45 cm⁻¹, 2.9 km/s, 2.1 ps, 2.5%; branch 1 at q = (1/9, 1/9, 1/7), ×12, 43 cm⁻¹, 2.8 km/s, 2.2 ps, 2.4%; branch 2 at q = (1/9, 0, 1/7), ×6, 31 cm⁻¹, 3.1 km/s, 2.8 ps, 2.3%; branch 1 at q = (1/9, 1/9, 0), ×6, 36 cm⁻¹, 2.7 km/s, 3.4 ps, 1.9%. The modes nearest Γ also stand for the longer waves that the mesh misses, so their shares, and those of the lowest frequencies, depend on the mesh. The four-phonon rates are sampled at random, so the lifetime and share of a mode that is scattered mostly that way can be far off.", "It would be 80% higher without four-phonon scattering, the same with one isotope of each element, and the same by relaxation times. The rise without four-phonon scattering is more than those collisions' share suggests, partly since it rests on modes with little other scattering, which are sampled coarsely. Tunnelling between modes gives 48% of it, or 0.38 W/(m K), which is left out of the shares of the heat above. Our own correction for the longest sound waves, which phono3py's mesh samples poorly, gives 8% of the conductivity. In grains of 100 nm, whose walls scatter every phonon, it is 0.74 W/(m K), or 95% as much. That includes 0.38 W/(m K) of tunnelling, which was calculated again with the walls' scattering added to the modes' widths. Of the heat in those grains, tunnelling aside, half is carried below 52 cm⁻¹ and nine tenths below 275, and the lowest three branches carry 72%. With tunnelling, the conductivity within such a grain is 0.82 W/(m K) along a, 0.82 along b and 0.58 along c. Tunnelling isn't calculated again for the mean values without four-phonon scattering and with one isotope of each element, but is held at 0.38 W/(m K).", "By the fitted force constants, the lowest optical mode at Γ is 61 cm⁻¹, moving the atoms mostly perpendicular to c, with 100% of its kinetic energy on O (85% on O1 and 15% on O2); and the lowest mode of the waves that double the cell, at A, is 33 cm⁻¹, moving the atoms mostly perpendicular to c, with 100% of its kinetic energy on O (79% on O1 and 21% on O2). Under 40 cm⁻¹ the fit can be off by tens of cm⁻¹, and can hide a weak instability. A mode can be low because its atoms are heavy, so these shares needn't show which atom is held most loosely.", "At 600 K its phonons are strongly damped. Heat then also shifts their frequencies, which is left out, and can change the value by a third or more.", "A separate calculation of its harmonic spectrum, by frozen waves, found no imaginary mode at its own wavevectors.", "The remaining notes are on the crystal's structure and ground state.", "The crystal lies 51 meV per atom above another structure of this formula, one built by analogy with a form of Ba₃MgIr₂O₉, in space group P6_3/mmc.", "The Pt ions lie on a symmetry axis and, by a rough count from the net moment, may have their d level partly filled. Uniform strains that split it led to no clearly lower state, but no run started from a Jahn–Teller distortion that alternates from ion to ion. So r²SCAN could have missed a gap that needs such a distortion, or an order of the orbitals or charges.", "The ground state's Fermi level lies about 0.3 eV below a gap of about 0.5 eV, with 2 holes between them for every 15 atoms.", "The moments vanish in a run with spin–orbit coupling, so the magnetic order that is given may exist only without it."]}, "run_times": {"this_property": ["Drawing of randomly displaced supercells: 3 s on 4 vCPUs (Intel Xeon).", "r²SCAN single point, 88 runs (spin-polarised): from 20 s (45 atoms, 30 k-points) to 3.9 min (75 atoms, 30 k-points) on 16 vCPUs, summing to 2.1 h.", "phono3py and FourPhonon, phonon Boltzmann transport with three-phonon scattering and randomly sampled four-phonon processes, after a fit of force constants to given forces (15 atoms, 567 three-phonon q-points): 4.4 min on 16 vCPUs (AMD EPYC).", "Together these used 35 vCPU-hours."]}}